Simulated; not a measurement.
{"formula": "MgSnGe2O6", "space_group": "C2/c", "property": "spin–orbit splittings at the band edges", "method": {"name": "r²SCAN with spin–orbit coupling", "program": "dft", "known_error": "In our tests on 11 semiconductors with no atom heavier than tellurium, r²SCAN's split-off energies were typically 5% under the measured ones (in Carrier and Wei, arXiv:cond-mat/0403409), while its gaps are usually too narrow, and its spin splittings have had only one test against measurement (Sakano et al., arXiv:1205.3005)."}, "notes": ["The bands, and so the gap, were made self-consistent with spin–orbit coupling, with no atom moved.", "The crystal has an inversion, which with time reversal keeps every level twofold, so no band's spins are split.", "Coordinates of k are in the reciprocal axes of the conventional cell.", "The remaining notes are on the crystal's structure and ground state.", "The gap in r²SCAN is typically 20 to 30% too narrow, by our tests."], "structure": {"cell": {"a": 10.766, "b": 9.971, "c": 5.628, "beta": 108.81}, "sites": [["Mg", "4e", 0, 0.2109, 0.25], ["Sn", "4e", 0, 0.6352, 0.25], ["Ge", "8f", 0.2193, 0.0968, 0.7034], ["O", "8f", 0.0884, 0.2084, 0.6151], ["O", "8f", 0.1333, 0.3243, 0.1586], ["O", "8f", 0.1862, 0.0334, 0.3892]], "relaxed_in": "r²SCAN", "starting_structure": "a calculated one from the Alexandria database"}, "values": {"r²SCAN_gap_without_the_coupling_eV": 2.42, "r²SCAN_gap_with_the_coupling_eV": 2.41, "valence_top_at": "Γ", "conduction_bottom_at": "near k = (0.79, 0, −0.02)", "valence_spin_splitting_meV": 0, "valence_spin_splitting_coefficient_α_eV_Å": 0, "conduction_spin_splitting_meV": 0, "conduction_spin_splitting_coefficient_α_eV_Å": 0}, "ground_state": {"method": "r²SCAN", "program": "dft", "energy_above_hull_meV_per_atom": 109, "magnetic_order": "none"}, "notes_on_the_results": {"notes": ["Without the coupling, neither edge is a threefold level that lies clear of the other bands, so no split-off energy is given."]}, "run_times": {"this_property": ["r²SCAN+SOC single point with band energies (20 atoms, 36 k-points, with a search for the band edges over many further k-points): 14 s on 16 vCPUs (AMD EPYC)."]}}